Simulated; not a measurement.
{"property": "cleavage", "host": "NbAl3", "host_structure": "D0₂₂", "plane": "(1 0 0)", "series": ["The cleavage of D0₂₂ NbAl3", "The cleavage of D0₂₂ crystals on (1 0 0)"], "definition": "The work of separation is the energy to part the crystal at a cut, per unit area, and so is the sum of the two new faces' energies. The rigid one moves the two sides apart with no atom relaxed, and the traction is its slope with the opening. The cut is the one with the lowest relaxed work that was found in the plane's own cell, and the lowest work also counts any wider cell that was searched. Griffith's toughness is the stress intensity at which a sharp mode-I crack on this plane releases the lowest work, by anisotropic elasticity in plane strain. It is given as a range over the directions of the crack's front. It leaves out lattice trapping and plastic flow, so a ductile metal's real toughness is far higher. The z axis is the plane's normal, so a slab's upper face is (1 0 0).", "method": "r²SCAN in VASP 6.6.1 (a patched build), on 32 atoms that are 15.3 Å thick, in a cell of 3.83 × 8.57 Å, with about 12.5 Å of vacuum once they're apart. The learned potential PET-MAD ranked 6 cuts of the plane's own cell, and searched the lowest for other forms, in 154 relaxations from shakes and bursts of heat. It searched 3 doubled cells likewise, for reconstructions and stepped cuts, in 369 more. r²SCAN then relaxed the starts that are listed, and every value and structure here is DFT's. No atom was added or removed, and a reconstruction of a longer period would be missed. Proposed forms in which a layer peels off were left out, since in a metastable crystal they begin another phase. So were clean faces on which the search's heat or hard shakes had put an atom on another element's site, or sunk one metal below another, which takes diffusion. The slab's middle, with 8 of its atoms, was held as in the crystal. The rest was relaxed on 24 k-points, and the energy is on 72 k-points, with Methfessel–Paxton smearing of 0.2 eV and, where its faces differ, a dipole correction. A relaxation had that only if the slab has a gap and its two vacuum levels differ by over 1 eV. The closed cell has the same points in the plane, and its cut was opened by lengthening its third vector, with fewer points along that as it opens, which can move the curve's tail by up to 3% of the work. All values are from plane waves to 600 eV and the PAW datasets Nb_sv_GW and Al. Stresses were corrected for the basis's Pulay stress. Moments, parallel on each face, were tried on any d elements among the atoms that lose bonds. A magnetic state is given if it's over 4 meV lower, so where moments are just setting in, a traction can be too high by a few per cent of the peak. PBEsol, RPBE and r²SCAN+rVV10 repeated the key energies, and the traction at r²SCAN's peak, as single points on its structures, strained to their own lattices, but for r²SCAN+rVV10, which is on r²SCAN's. The other functionals had the starting moments of r²SCAN's magnetic states, and tried no others. Bader's charges are from critic2. Neighbours are listed out to 3.31 Å, or to 1.22 times the nearest one's distance if that is more, and gaps are those on the k-mesh. There is no spin–orbit coupling, zero-point motion or temperature.", "known_errors": "The main method missed its check against published measurements, most of them taken from abstracts or at second hand: Griffith's toughness was off by 64% (1.3 MPa√m) at the median of 12 measured planes of metallic crystals, and too low in 9, as plastic flow adds to the real one, and the order was right in 60% of the pairs whose measurements differ by over 30%. The plane of lowest toughness was one that is seen to cleave most readily in 36 of 47 crystals. In a sample of planes, a finer k-mesh or a thicker slab moved the work by under 1%, but by 3% where a face reconstructs deeply. Single points in a second code, our DFT code, on the same structures gave most works within 2%, and all within about 4%. With dispersion a slab still attracts its images: twice the vacuum raised such functionals' works by up to 0.013 J/m², which is 3% of a layered crystal's. A harder search of the wider cells was then added wherever a wider form competes, except in metallic elements, but such a plane may have a still lower one. The traction is that of the cut of the lowest rigid work, and on the learned potential another cut's peak is over 10% lower in 4% of planes.", "rigid_work_of_separation_J_per_m2": {"r2SCAN": 4.44, "PBEsol": 4.47, "RPBE": 3.83, "r2SCAN+rVV10": 4.81}, "relaxed_work_of_separation_J_per_m2": {"r2SCAN": 4.35, "PBEsol": 4.37, "RPBE": 3.74, "r2SCAN+rVV10": 4.73}, "agreement_on_the_lowest_work": "The methods span 0.99 J/m², or 23% of their mean size.", "peak_traction_GPa": {"r2SCAN": 31.6, "PBEsol": 30.0, "RPBE": 27.2, "r2SCAN+rVV10": 32.2}, "agreement_on_the_traction": "The methods span 5 GPa, or 17% of their mean size.", "opening_at_the_peak_r2SCAN_ang": 0.64, "Griffith_toughness_r2SCAN_MPa_sqrt_m": [1.07, 1.09], "stiffness_along_the_normal_r2SCAN_GPa": 266, "cut": {"bonds_broken_in_the_cell": "4 Nb–Al of 2.71 Å, 4 Al–Al of 2.71 Å, 4 Nb–Al of 2.87 Å, 4 Al–Al of 2.87 Å", "outermost_atoms": "1 Nb + 3 Al on both faces", "gap_between_its_atomic_planes_ang": 1.92, "bonds_broken_per_nm2": 48.7, "rigid_work_per_broken_bond_r2SCAN_eV": 0.57}, "perfect_crystal_r2SCAN": {"space_group": "I4/mmm (139)", "conventional_cell_to_which_the_indices_refer": {"a_ang": 3.832, "c_ang": 8.572}, "atoms": [{"element": "Nb", "neighbours_ang": "4 Al at 2.710, 8 Al at 2.875", "bader_charge_e": -0.63}, {"element": "Al", "neighbours_ang": "4 Nb at 2.710, 8 Al at 2.875", "bader_charge_e": 0.35}, {"element": "Al", "neighbours_ang": "4 Al at 2.710, 4 Al at 2.875, 4 Nb at 2.875", "bader_charge_e": 0.14}]}, "rigid_opening_r2SCAN": {"columns": ["opening_ang", "energy_J_per_m2", "traction_GPa"], "rows": ["0 | 0.0 | 0.03", "0.15 | 0.114 | 14.2", "0.3 | 0.404 | 23.7", "0.45 | 0.806 | 29.3", "0.6 | 1.267 | 31.5", "0.64 | 1.394 | 31.6", "0.8 | 1.894 | 30.6", "1.05 | 2.609 | 26.3", "1.4 | 3.373 | 17.3", "1.9 | 3.959 | 6.98", "2.6 | 4.234 | 2.33", "3.6 | 4.38 | 0.81", "apart | 4.44 | –"]}, "starts_on_the_coarser_mesh_r2SCAN": [{"start": "the rigid cut", "work_J_per_m2": 4.35, "ended": "as the one given"}, {"start": "the rigid cut", "cut": {"bonds_broken_in_the_cell": "4 Nb–Al of 2.71 Å, 4 Al–Al of 2.71 Å, 4 Nb–Al of 2.87 Å, 8 Al–Al of 2.87 Å", "outermost_atoms": "1 Al on the upper face and 1 Nb + 2 Al on the lower", "shape": "it shares one atomic plane's atoms between the sides"}, "work_J_per_m2": 5.07}, {"start": "a shake of the best", "work_J_per_m2": 4.35}], "relaxed_slab_r2SCAN": {"work_function_eV": 4.36, "outermost_atoms_of_either_face": [{"element": "Al", "depth_ang": 0.0, "moved_outwards_ang": 0.0, "moved_sideways_ang": 0.07, "neighbours_ang": "2 Al at 2.689, 2 Nb at 2.821, 1 Al at 2.826, 2 Al at 2.931, 1 Nb at 2.945", "bader_charge_e": 0.05}, {"element": "Al", "depth_ang": 0.04, "moved_outwards_ang": -0.04, "moved_sideways_ang": 0.0, "neighbours_ang": "2 Nb at 2.696, 2 Al at 2.824, 4 Al at 2.931", "bader_charge_e": 0.24}, {"element": "Nb", "depth_ang": 0.08, "moved_outwards_ang": -0.07, "moved_sideways_ang": 0.0, "neighbours_ang": "2 Al at 2.662, 2 Al at 2.807, 4 Al at 2.821", "bader_charge_e": -0.48}, {"element": "Al", "depth_ang": 1.89, "moved_outwards_ang": 0.03, "moved_sideways_ang": 0.0, "neighbours_ang": "2 Al at 2.689, 2 Al at 2.729, 1 Nb at 2.807, 1 Al at 2.824, 2 Nb at 2.872, 2 Al at 2.878, 1 Al at 2.889, 1 Nb at 2.912", "bader_charge_e": 0.22}, {"element": "Al", "depth_ang": 1.92, "moved_outwards_ang": -0.01, "moved_sideways_ang": 0.0, "neighbours_ang": "2 Nb at 2.662, 2 Nb at 2.717, 2 Al at 2.826, 2 Al at 2.861, 4 Al at 2.878", "bader_charge_e": 0.4}], "structure": {"cell_ang": [[3.832, 0.0, 0.0], [0.0, 8.572, 0.0], [0.0, 0.0, 25.9]], "atoms_ang": ["Nb 1.916 4.286 6.325", "Al 1.916 0.000 6.289", "Al 0.000 2.218 6.247", "Al 0.000 -2.218 6.247", "Nb 3.832 8.572 8.185", "Al 3.832 4.286 8.172", "Al 1.916 6.434 8.133", "Al 1.916 2.138 8.133", "Nb 5.748 12.858 10.099", "Al 5.748 8.572 10.076", "Al 3.832 10.722 10.076", "Al 3.832 6.422 10.076", "Nb 7.664 17.144 11.998", "Al 7.664 12.858 11.998", "Al 5.748 15.001 11.998", "Al 5.748 10.715 11.998", "Nb 9.580 21.430 13.914", "Al 9.580 17.144 13.914", "Al 7.664 19.287 13.914", "Al 7.664 15.001 13.914", "Nb 11.496 25.716 15.814", "Al 11.496 21.430 15.837", "Al 9.580 23.580 15.836", "Al 9.580 19.280 15.836", "Nb 13.412 30.002 17.727", "Al 13.412 25.716 17.740", "Al 11.496 27.864 17.780", "Al 11.496 23.569 17.780", "Nb 15.328 34.288 19.588", "Al 15.328 30.002 19.624", "Al 13.412 32.220 19.665", "Al 13.412 27.785 19.665"]}}, "run_times": ["r²SCAN relaxation of the crystal, in VASP (4 atoms): 722 s on 16 vCPUs (Intel Xeon).", "a search of cuts and their faces on the learned potential PET-MAD (32 atoms): 599 s on 16 vCPUs (AMD EPYC).", "r²SCAN relaxation of a slab, in VASP, 2 runs (32 atoms): 805 to 1,005 s each on 32 vCPUs (AMD EPYC).", "r²SCAN trial of moments, in VASP (32 atoms): 1,325 s on 32 vCPUs (AMD EPYC).", "r²SCAN relaxation of a slab, from a shake, in VASP (32 atoms): 2,478 s on 32 vCPUs (AMD EPYC).", "r²SCAN single point of a slab, in VASP, 4 runs (32 atoms): 390 to 1,924 s each on 32 vCPUs (AMD EPYC, Intel Xeon).", "r²SCAN single point of the closed cell, in VASP (32 atoms): 616 s on 32 vCPUs (AMD EPYC).", "r²SCAN single point of a partly opened cut, in VASP, 11 runs (32 atoms): 416 to 1,226 s each on 32 vCPUs (AMD EPYC, Intel Xeon).", "PBEsol relaxation of the crystal, in VASP (4 atoms): 96 s on 16 vCPUs (AMD EPYC).", "PBEsol single point of the closed cell, in VASP (32 atoms): 261 s on 32 vCPUs (Intel Xeon).", "PBEsol single point of a slab, in VASP, 2 runs (32 atoms): 367 to 423 s each on 32 vCPUs (AMD EPYC).", "PBEsol single point of a partly opened cut, in VASP (32 atoms): 592 s on 32 vCPUs (AMD EPYC).", "RPBE relaxation of the crystal, in VASP (4 atoms): 73 s on 16 vCPUs (AMD EPYC).", "RPBE single point of the closed cell, in VASP (32 atoms): 356 s on 32 vCPUs (Intel Xeon).", "RPBE single point of a slab, in VASP, 2 runs (32 atoms): 702 to 972 s each on 32 vCPUs (Intel Xeon).", "RPBE single point of a partly opened cut, in VASP (32 atoms): 258 s on 32 vCPUs (Intel Xeon).", "r²SCAN+rVV10 single point of the closed cell, in VASP (32 atoms): 723 s on 32 vCPUs (AMD EPYC).", "r²SCAN+rVV10 single point of a slab, in VASP, 2 runs (32 atoms): 1,185 to 1,219 s each on 32 vCPUs (AMD EPYC).", "r²SCAN+rVV10 single point of a partly opened cut, in VASP (32 atoms): 754 s on 32 vCPUs (AMD EPYC).", "a search of faces in a wider cell on the learned potential PET-MAD, 3 runs (64 atoms): 628 to 746 s each on 16 vCPUs (AMD EPYC, Intel Xeon).", "r²SCAN phonons and stiffness of the unstrained crystal, in VASP (32 atoms): 5,126 s on 32 vCPUs (AMD EPYC)."]}